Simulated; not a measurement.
{"formula": "Fe(SO4)F", "space_group": "C2/c", "property": "lattice thermal conductivity", "of": {"temperature_K": 300}, "method": {"name": "the phonons' Boltzmann equation with three-phonon, four-phonon and isotope scattering but none by spins, and wave-like tunnelling between branches, on forces from r²SCAN+U", "program": "The DFT code, and phono3py 4.13, with our own scripts for the force constants, the four-phonon rates and the isotopes' scattering", "known_error": "In our test of r²SCAN near 300 K on 44 crystals that are bonded in three dimensions, it lay typically 13% above single crystals' measured values and 50% above polycrystals', and one in ten was off by a factor of 2. None of those was a metal or a magnet, or held hydrogen. Our first tests had four-phonon rates from the quartic constants alone. With this record's method, on r²SCAN's or r²SCAN+rVV10's forces from the DFT code, 68 crystals' conductivities near 300 K lay a median of 12% above their measured values, and missed them by a factor of 1.3 on average. Most of those have no molecular ion."}, "notes": ["The crystal is taken as perfectly ordered, and any mixing of its elements on one kind of site, as in a solid solution, would usually lower the conductivity, and greatly if their masses differ widely.", "The conductivity is a mean over directions, for the perfect lattice as it is at 0 K, whether or not that survives to this temperature.", "The force constants were fitted to the forces in 50 randomly displaced supercells, with Born charges found by perturbation theory with PBEsol+U, on the crystal as relaxed in that, with a U of 3.5 eV on Fe.", "The forces are those of the antiferromagnetic state that was calculated, at 0 K. Heat that the spins carry is left out, and so is their scattering of phonons. That scattering would lower the lattice's part, above all where the spins are disordered. In our test at 300 K, MnF₂, MnO and MnTe, and NiO and Fe₂O₃ with a U, came out at 0.7 to 1.4 times their measured conductivities, but Cr₂O₃ at 3.4 times.", "The strongest bonds set the cubic forces' share, which says little of a loosely held atom.", "The carriers' medians are weighted by the heat that each mode carries, and that of the free path needn't be the product of the other two. These medians follow whichever modes still carry the heat, so more scattering can raise them.", "The carriers' speed along a direction is only its part that way, and the figures that name no direction are of the mean.", "Branches are counted from the lowest at each wavevector.", "The phonons' mesh has 686 wavevectors, and a listed mode's share of the heat is that of all its equivalent wavevectors together. The modes nearest Γ also stand for the longer waves that the mesh misses, so their shares, and those of the lowest frequencies, depend on the mesh.", "Tunnelling between branches is in the conductivity, and is left out of the shares of the heat and of the medians.", "The grains' walls are taken to scatter every phonon. The values by axis within one grain have the bulk crystal's tunnelling.", "An element's sites are numbered in the order in which the structure lists them.", "The heat capacity and the diffusivity too are the vibrations' alone.", "Wavevectors q are in the reciprocal axes of the conventional cell.", "The remaining notes are on the crystal's structure and ground state.", "In our tests on oxides, the gap in r²SCAN with a U missed measured ones by 0.5 eV on average, and was about as often too wide as too narrow.", "r²SCAN+U can choose the wrong magnetic order, or give one to a crystal that really has none."], "structure": {"cell": {"a": 7.344, "b": 7.092, "c": 7.334, "beta": 119.64}, "sites": [["Fe", "4c", 0.25, 0.25, 0], ["S", "4e", 0, 0.1351, 0.25], ["O", "8f", 0.0975, 0.259, 0.1618], ["O", "8f", 0.1616, 0.0173, 0.4186], ["F", "4e", 0, 0.6665, 0.25]], "relaxed_in": "r²SCAN+U (U = 2.5 eV on Fe)", "starting_structure": "a calculated one from the Materials Project"}, "values": {"conductivity_W_per_m_K": 5.0, "conductivity_by_axis_W_per_m_K": {"a": 6.9, "b": 2.5, "c": 6.0}, "principal_conductivities_W_per_m_K": [2.5, 5.7, 6.9], "isotopically_pure_conductivity_W_per_m_K": 5.0, "conductivity_in_100_nm_grains_W_per_m_K": 3.8, "conductivity_by_axis_within_one_100_nm_grain_W_per_m_K": {"a": 5.1, "b": 1.9, "c": 4.5}, "frequency_below_which_heat_is_carried_in_100_nm_grains_cm-1": {"50%": 86, "90%": 287}, "percent_of_heat_by_the_lowest_three_branches_in_100_nm_grains": 63, "lattice_thermal_diffusivity_mm2_per_s": 2.1, "isochoric_heat_capacity_MJ_per_m3_K": 2.35, "heat_carriers": {"median_free_path_nm": 20, "median_speed_km_per_s": 3.1, "median_lifetime_ps": 5.7, "percent_of_heat_capacity_that_carries_half_the_heat": 1.1}, "heat_carriers_along_the_best_direction": {"median_speed_km_per_s": 2.8, "median_lifetime_ps": 6.3, "percent_of_heat_capacity_that_carries_half_the_heat": 0.63}, "heat_carriers_along_the_worst_direction": {"median_speed_km_per_s": 1.7, "median_lifetime_ps": 4.7, "percent_of_heat_capacity_that_carries_half_the_heat": 0.79}, "frequency_below_which_heat_is_carried_cm-1": {"50%": 70, "90%": 229}, "percent_of_heat_by_frequency_cm-1": {"0 to 50": 27, "50 to 100": 43, "100 to 150": 15, "150 to 200": 4, "200 to 250": 3, "250 to 300": 2, "300 to 350": 3, "over 350": 4}, "percent_of_heat_by_branch": {"1": 20, "2": 30, "3": 22, "4": 5, "5": 4, "6": 2, "7 to 42": 17}, "modes_that_carry_the_most_heat": [{"branch": 3, "at": "q = (1/7, 0, 0)", "equivalent_wavevectors": 2, "frequency_cm-1": 51, "speed_km_per_s": 6.5, "lifetime_ps": 25, "percent_of_heat": 3.1}, {"branch": 3, "at": "q = (0, 0, 1/7)", "equivalent_wavevectors": 2, "frequency_cm-1": 49, "speed_km_per_s": 6.3, "lifetime_ps": 21, "percent_of_heat": 2.4}, {"branch": 2, "at": "q = (1/7, 0, 0)", "equivalent_wavevectors": 2, "frequency_cm-1": 37, "speed_km_per_s": 5.7, "lifetime_ps": 24, "percent_of_heat": 2.2}, {"branch": 2, "at": "q = (0, 1/7, 1/7)", "equivalent_wavevectors": 4, "frequency_cm-1": 42, "speed_km_per_s": 5.3, "lifetime_ps": 14, "percent_of_heat": 1.9}, {"branch": 3, "at": "q = (1/7, 0, −1/7)", "equivalent_wavevectors": 2, "frequency_cm-1": 65, "speed_km_per_s": 8.1, "lifetime_ps": 9.7, "percent_of_heat": 1.8}, {"branch": 2, "at": "q = (1/7, 1/7, 0)", "equivalent_wavevectors": 4, "frequency_cm-1": 41, "speed_km_per_s": 4.6, "lifetime_ps": 17, "percent_of_heat": 1.8}, {"branch": 3, "at": "q = (1/7, 1/7, 0)", "equivalent_wavevectors": 4, "frequency_cm-1": 60, "speed_km_per_s": 5.8, "lifetime_ps": 11, "percent_of_heat": 1.8}, {"branch": 1, "at": "q = (1/7, 0, −1/7)", "equivalent_wavevectors": 2, "frequency_cm-1": 23, "speed_km_per_s": 3.0, "lifetime_ps": 65, "percent_of_heat": 1.7}], "heat_capacity_weighted_anharmonic_linewidth_percent_of_frequency": 2.2, "cubic_forces_at_classical_thermal_displacements_percent_of_harmonic": 14, "four_phonon_percent_of_heat_carrying_phonons_scattering": 8, "tunnelling_percent_of_conductivity": 7}, "ground_state": {"method": "r²SCAN+U", "program": "dft", "energy_above_hull_meV_per_atom": 0, "magnetic_order": "antiferromagnetic"}, "notes_on_the_results": {"notes": ["The isotopes' scattering is by Tamura's formula, with each atom's density of modes from our own sum over 23,809 wavevectors, in place of phono3py's widths.", "The four-phonon rates are our own sum of the golden rule. Beside the quartic constants, their amplitude has the cubic ones in second order, which cancel much of the quartic term where stiff bonds swing.", "Resonances, which the three-phonon rates already count, are subtracted from the four-phonon ones, and a rate that then falls below zero is set to zero.", "The direction of the lowest principal value lies along b.", "The conductivity would be 9% higher without four-phonon scattering, and unchanged in the relaxation-time approximation.", "Our own correction for the longest sound waves, which phono3py's mesh samples poorly, gives 12% of the conductivity.", "Tunnelling isn't calculated again for the mean values without four-phonon scattering, with one isotope of each element and in grains, but is held at 0.33 W/(m K).", "By the fitted force constants, the lowest optical mode at Γ is 92 cm⁻¹, with 72% of its kinetic energy on O (41% on O2 and 31% on O1), 17% on F and 11% on S; and the lowest mode of the waves that double the cell, at q = (1/2, 1/2, 1/2), is 60 cm⁻¹, with 44% of its kinetic energy on Fe, 36% on O (19% on O2 and 17% on O1) and 12% on F.", "A separate calculation of its harmonic spectrum, by frozen waves, found no imaginary mode at its own wavevectors."]}, "run_times": {"this_property": ["Drawing of randomly displaced supercells: 3 s on 4 vCPUs (AMD EPYC).", "r²SCAN+U single point, 54 runs (spin-polarised): from 15 s (84 atoms, 2 k-points) to 96 s (140 atoms, 9 k-points) on 16 vCPUs, summing to 34 min.", "PBEsol+U single point (28 atoms, 36 k-points, spin-polarised): 21 s on 4 vCPUs (AMD EPYC).", "PBEsol+U single point (28 atoms, 120 k-points, spin-polarised): 15 s on 16 vCPUs (AMD EPYC).", "PBEsol+U relaxation (28 atoms, 36 k-points, spin-polarised, 7 steps): 14 s on 16 vCPUs (AMD EPYC).", "PBEsol+U single point with band energies, 3 runs (28 atoms, 120 k-points, spin-polarised): from 17 s (bands at 17 k-points) to 37 s (bands at 85 k-points) on 16 vCPUs (AMD EPYC), summing to 75 s.", "PBEsol+U DFPT permittivity and Born charges with their ground state (28 atoms, 48 k-points, 96-point k-mesh for the field's response in a reduced basis, spin-polarised): 4.7 min on 16 vCPUs (AMD EPYC).", "phono3py and our own script, phonon Boltzmann transport with three-phonon scattering and randomly sampled four-phonon processes, after a fit of force constants to given forces (14 atoms, 686 three-phonon q-points): 16 min on 16 vCPUs (AMD EPYC).", "Together these used 15 vCPU-hours."]}}